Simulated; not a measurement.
{"material": "amorphous Sc₂O₃", "defect": "interstitial N", "method": "These results are calculated by density functional theory, in the hybrid HSE06 unless a key names another functional. The film is modelled by 6 periodic cells, with no surface, which were chosen from 11 for a low energy and a wide gap. First the learned potential PET-MAD-S 1.6 quenched them from the melt at about 300 K/ps, with springs to keep hot anions from pairing. r²SCAN then aged each by keeping whichever of over 100 local disturbances lowered it, and r²SCAN+rVV10 relaxed it to zero stress. Plain r²SCAN then relaxed its atoms once more. Each site is a random hollow of a cell. The film only relaxes about the defect, and isn't melted or annealed with it, so an impurity that was there during growth may be bonded otherwise. The search can move the defect by a bond or more, and to another place at each charge. Our plane-wave PAW DFT code relaxed each charge at fixed volume and spin, first in r²SCAN (500 eV) from distorted starts and from the neighbouring charges' structures, and then in HSE06 (450 eV) from the best of those, at Γ. Spin–orbit coupling and zero-point motion are left out. Charged cells have Kumagai and Oba's correction, and vertical levels that of Gake et al., both in our own code, with the film's dielectric constants from perturbation theory in r²SCAN, at Γ in one to three of its cells.", "known_error": "In our tests, mostly on vacancies, H and main-group guests in oxides and nitrides, a site's thermodynamic level in HSE06 moved by 0.05 eV in VASP at the same structures (root mean square), by 0.2 in a cell four times as large, and by 0.2 with 60% more starts, which moved a mean of six sites by 0.1. Most hardly moved, and a few by 1 eV or more. Those starts moved HSE06's vertical levels by 0.4 eV, and formation energies in both HSE06 and r²SCAN by 0.2, apart from two sites in Si₃N₄. Where we compared them, HSE06's gaps of such cells lay from about 1.5 eV under measured ones (SiO₂ and AlN) to about 1 over (Nb₂O₅), so whether a level near an edge is in a real film's gap isn't settled.", "check_against_measurements": "In HSE06, eleven vertical levels in amorphous oxides were 0.9 eV from measured absorption, photoemission and detrapping energies (root mean square), which misses our bar of 0.6, though an absorption also has the attraction that these leave out. The error in a change was 1.2 eV, against 2.1 for predicting none. HSE06's thermodynamic levels in two silicate glasses failed against redox potentials in melts: under 80% of pairs were in order, and changes were worse than predicting none. A melt compensates each charge and these cells don't, and the errors follow the defect's charge, by about 1 eV for each unit.", "definitions": "A level is the Fermi level at which two relaxed charges are equal in energy, whatever barrier lies between them. A vertical level keeps the atoms of its first charge, and has no attraction between electron and hole. Each method's edges are its own highest filled and lowest empty levels of the same cell with nothing added. They can be tail states, and they and the film's own traps can lie on the miscoordinated atoms that a fast quench leaves. U is the level at which a charge gains an electron less that at which it loses one. It is given only at sites where every carrier is on or beside the defect, so its mean needn't be the difference of the mean levels. A carrier counts as spread if under about half of it lies in a sphere of 15 atoms' volume. So small a cell can't hold a shallow, hydrogen-like state. A state with no unpaired electron is spin-restricted. Each method has its own state of each charge, which is the lowest that it found, except that one with a spread carrier has to be 0.7 eV lower to count, and one with a carrier trapped elsewhere 0.5 eV. Charges that weren't tried can be lower, as the film itself can trap further carriers. A bond is any contact within 0.45 Å of the covalent radii's sum that no third atom bridges at over 80°. Formation energies have the Fermi level at the method's own valence edge, and exchange atoms with N₂ molecules. They leave out what the glass itself gained, where undoing the defect shows a gain. An atom's spin or share is that in its Voronoi cell.", "charges_tried": ["+1", "0", "−1", "−2", "−3"], "site": "3 of 6", "place_angstrom": [0.78, 0.2, 3.38], "the_host_cells_atoms_by_number_of_bonds_in_r2scan": {"O": {"3": 7, "4": 50, "5": 6}, "Sc": {"5": 7, "6": 29, "7": 6}}, "structure_before_relaxing_made_from_the_r2scan_host": {"lattice_angstrom": [[10.972, 0.239, -0.041], [0.236, 10.695, 0.01], [-0.048, 0.009, 10.808]], "positions_angstrom": {"O1": [4.18, 3.76, 8.28], "O2": [5.96, 6.38, 5.42], "O3": [0.23, 6.99, 4.33], "O4": [0.62, 2.57, 6.99], "O5": [9.85, 4.39, 8.11], "O6": [0.27, 7.98, 7.55], "O7": [0.22, 4.17, 4.36], "O8": [7.71, 6.17, 3.17], "O9": [1.71, 3.65, 9.35], "O10": [9.76, 1.34, 1.84], "O11": [8.09, -0.69, 7.94], "O12": [7.61, 0.47, 4.57], "O13": [7.88, 9.4, 2.67], "O14": [1.5, 1.31, 2.19], "O15": [1.94, 10.64, 6.9], "O16": [4.22, 0.92, 4.02], "O17": [9.3, 4.05, 2.15], "O18": [-0.25, 9.26, 2.39], "O19": [7.07, 4.14, 0.46], "O20": [6.58, 1.28, 6.84], "O21": [6.93, 5.18, 7.94], "O22": [2.82, 6.62, 3.83], "O23": [0.93, 1.33, 10.35], "O24": [1.37, 5.54, 7.01], "O25": [4.03, 7.01, 0.28], "O26": [11.72, 9.63, -0.66], "O27": [4.0, 6.42, 8.24], "O28": [6.54, 8.11, 7.61], "O29": [1.69, 6.77, 1.56], "O30": [8.19, 8.28, 5.46], "O31": [10.54, 9.99, 5.22], "O32": [5.22, 7.27, 2.76], "O33": [5.82, 3.65, 5.78], "O34": [2.28, 9.43, 1.46], "O35": [6.67, 1.41, 1.3], "O36": [9.64, 6.09, 6.08], "O37": [5.17, 10.01, 1.73], "O38": [3.79, 4.3, 0.58], "O39": [10.69, 11.37, 8.3], "O40": [10.3, 1.82, 4.45], "O41": [3.21, 4.38, 5.56], "O42": [4.7, 4.45, 3.07], "O43": [3.5, 8.24, 6.4], "O44": [3.96, 1.74, 12.04], "O45": [5.71, 9.26, 9.97], "O46": [1.3, 6.37, 9.72], "O47": [8.92, 2.56, 9.82], "O48": [8.96, 7.36, 8.43], "O49": [3.56, 0.89, 9.41], "O50": [3.49, 1.9, 6.35], "O51": [9.5, 5.49, 10.38], "O52": [1.06, 3.85, 1.47], "O53": [8.34, 4.19, 4.85], "O54": [7.43, 7.45, 0.47], "O55": [6.28, 1.52, 9.4], "O56": [2.64, -1.31, 4.02], "O57": [9.92, 6.72, 1.88], "O58": [9.0, 9.52, 10.46], "O59": [2.86, 8.79, 9.02], "O60": [5.72, 9.3, 4.69], "O61": [5.0, 10.31, 7.2], "O62": [8.97, 2.26, 6.78], "O63": [6.28, 2.6, 3.51], "Sc64": [11.25, 5.75, 11.49], "Sc65": [3.24, 5.11, 9.64], "Sc66": [3.38, 10.79, 2.51], "Sc67": [5.12, 5.11, 7.04], "Sc68": [10.87, 2.71, 8.92], "Sc69": [2.15, 8.03, 10.79], "Sc70": [1.43, 8.18, 3.07], "Sc71": [5.54, 8.17, 0.94], "Sc72": [7.47, 2.34, 5.36], "Sc73": [6.38, 11.13, 3.12], "Sc74": [3.35, -0.17, 5.74], "Sc75": [2.03, 10.66, 8.92], "Sc76": [9.13, 8.59, 1.39], "Sc77": [4.24, 7.82, 4.6], "Sc78": [8.17, 4.42, 9.31], "Sc79": [-0.04, 2.64, 2.84], "Sc80": [10.2, 9.48, 8.8], "Sc81": [10.64, 6.22, 8.31], "Sc82": [-0.76, 7.9, 5.8], "Sc83": [5.21, 0.51, -0.06], "Sc84": [6.48, 4.84, 4.14], "Sc85": [7.56, 8.52, 9.39], "Sc86": [4.33, 2.88, 4.68], "Sc87": [2.22, 7.37, 7.64], "Sc88": [1.61, 5.48, 4.97], "Sc89": [9.98, 3.91, 6.11], "Sc90": [9.64, 5.66, 3.78], "Sc91": [8.02, 1.26, 8.33], "Sc92": [7.74, 6.69, 6.81], "Sc93": [9.41, 0.14, 3.63], "Sc94": [11.11, 11.64, 6.27], "Sc95": [8.35, 2.48, 0.98], "Sc96": [6.69, -0.76, 6.32], "Sc97": [8.23, 5.66, 1.2], "Sc98": [5.38, 3.2, 1.54], "Sc99": [2.4, 3.46, 7.21], "Sc100": [3.68, 5.93, 2.04], "Sc101": [4.72, 8.59, 8.21], "Sc102": [2.25, 2.61, 11.27], "Sc103": [7.01, 8.0, 3.85], "Sc104": [4.85, 1.64, 7.94], "Sc105": [0.61, 10.67, 1.03], "N106": [0.78, 0.2, 3.38]}}, "gap_in_hse06_ev": 5.31, "gap_in_r2scan_ev": 3.99, "levels": [{"charges": "+1/0", "above_valence_edge_in_hse06_ev": 2.3, "below_conduction_edge_in_hse06_ev": 3.01, "above_valence_edge_in_r2scan_ev": 1.49}, {"charges": "0/−1", "above_valence_edge_in_hse06_ev": 2.34, "below_conduction_edge_in_hse06_ev": 2.97, "above_valence_edge_in_r2scan_ev": 1.65}, {"charges": "−1/−2", "above_valence_edge_in_hse06_ev": 3.74, "below_conduction_edge_in_hse06_ev": 1.57, "above_valence_edge_in_r2scan_ev": 2.59}, {"charges": "−2/−3", "above_valence_edge_in_hse06_ev": 2.52, "below_conduction_edge_in_hse06_ev": 2.79, "above_valence_edge_in_r2scan_ev": 1.77}, {"charges": "−1/−3", "above_valence_edge_in_hse06_ev": 3.13, "below_conduction_edge_in_hse06_ev": 2.18, "above_valence_edge_in_r2scan_ev": 2.18}], "vertical_levels": [{"from_charge": "+1", "to_charge": "0", "above_valence_edge_in_hse06_ev": 4.34, "below_conduction_edge_in_hse06_ev": 0.97}, {"from_charge": "0", "to_charge": "+1", "above_valence_edge_in_hse06_ev": 0.28, "below_conduction_edge_in_hse06_ev": 5.03}, {"from_charge": "0", "to_charge": "−1", "above_valence_edge_in_hse06_ev": 3.74, "below_conduction_edge_in_hse06_ev": 1.57}, {"from_charge": "−1", "to_charge": "0", "above_valence_edge_in_hse06_ev": 0.98, "below_conduction_edge_in_hse06_ev": 4.33}, {"from_charge": "−2", "to_charge": "−1", "above_valence_edge_in_hse06_ev": 1.06, "below_conduction_edge_in_hse06_ev": 4.25}, {"from_charge": "−2", "to_charge": "−3", "above_valence_edge_in_hse06_ev": 4.48, "below_conduction_edge_in_hse06_ev": 0.83}, {"from_charge": "−3", "to_charge": "−2", "above_valence_edge_in_hse06_ev": 1.08, "below_conduction_edge_in_hse06_ev": 4.23}], "u_by_charge_in_hse06_ev": {"0": 0.04, "−1": 1.4, "−2": -1.22}, "states_in_hse06": [{"charge": "+1", "unpaired_electrons": 2, "carriers": "on or beside the defect", "lowest_of_the_charges_tried_at_fermi_levels": "below 2.30 eV", "formation_energy_in_hse06_ev": 1.26, "formation_energy_in_r2scan_ev": 1.84, "correction_included_in_hse06_ev": 0.15, "bonds_of_the_added_N": "O at 1.25, Sc at 2.36 Å", "new_bonds_between_anions": ["O14–N106 at 1.26 Å"], "atoms_with_most_spin": [{"atom": "N106", "spin": 1.37}, {"atom": "O14", "spin": 0.46, "from_the_added_atom_angstrom": 1.3, "bonds": "N at 1.25, Sc at 2.23, Sc at 2.29 Å"}], "other_minima": [{"uncorrected_energy_over_this_in_hse06_ev": 0.4, "unpaired_electrons": 0}], "unpaired_electrons_tried_in_either_method": [0, 2], "starts": {"HSE06": 3, "r²SCAN": 25}, "largest_force_ev_per_angstrom": 0.026, "relaxed_positions_of_atoms_that_moved_over_0.15_angstrom": {"O14": [1.69, 1.49, 2.93], "O34": [2.13, 9.56, 1.43], "O52": [0.96, 3.7, 1.35], "Sc66": [3.48, 10.65, 2.51], "Sc79": [-0.22, 2.76, 2.88], "Sc102": [2.31, 2.64, 11.06], "Sc105": [0.33, 10.47, 0.83], "N106": [2.21, 2.43, 3.59]}}, {"charge": "0", "unpaired_electrons": 1, "carriers": "on or beside the defect", "lowest_of_the_charges_tried_at_fermi_levels": "above 2.30 eV and below 2.34 eV", "formation_energy_in_hse06_ev": 3.56, "formation_energy_in_r2scan_ev": 3.33, "bonds_of_the_added_N": "O at 1.32, Sc at 2.13, Sc at 2.16, Sc at 2.25, Sc at 2.63 Å", "new_bonds_between_anions": ["O14–N106 at 1.32 Å"], "atoms_with_most_spin": [{"atom": "N106", "spin": 0.59}, {"atom": "O14", "spin": 0.31, "from_the_added_atom_angstrom": 1.3, "bonds": "N at 1.32, Sc at 2.22, Sc at 2.32 Å"}], "other_minima": [{"uncorrected_energy_over_this_in_hse06_ev": 0.13, "unpaired_electrons": 1}], "unpaired_electrons_tried_in_either_method": [1, 3], "starts": {"HSE06": 3, "r²SCAN": 29}, "largest_force_ev_per_angstrom": 0.031, "relaxed_positions_of_atoms_that_moved_over_0.15_angstrom": {"O1": [4.18, 3.66, 8.11], "O3": [0.3, 7.13, 4.41], "O6": [0.06, 7.94, 7.69], "O8": [7.79, 6.27, 3.29], "O10": [9.86, 1.46, 1.8], "O11": [8.07, -0.76, 8.07], "O12": [7.72, 1.08, 4.06], "O13": [8.0, 9.44, 2.79], "O14": [2.14, 1.94, 3.45], "O15": [1.84, 10.52, 6.96], "O16": [4.71, 1.04, 3.77], "O17": [9.74, 4.23, 1.97], "O19": [7.16, 4.31, 0.0], "O21": [6.9, 4.88, 7.61], "O25": [3.9, 6.85, 0.37], "O29": [1.5, 6.82, 1.53], "O31": [10.31, 10.09, 5.31], "O32": [5.38, 7.26, 2.85], "O33": [5.73, 3.53, 5.31], "O37": [5.26, 9.91, 1.65], "O38": [3.95, 4.21, 0.27], "O40": [10.5, 1.85, 4.45], "O42": [4.55, 4.2, 2.9], "O44": [4.02, 1.68, 11.89], "O45": [5.68, 9.08, 9.97], "O46": [1.47, 6.42, 9.58], "O48": [8.63, 6.83, 8.53], "O50": [3.43, 1.77, 6.23], "O51": [9.75, 5.49, 10.35], "O52": [1.63, 4.05, 1.57], "O55": [6.23, 1.4, 9.32], "O58": [9.06, 9.25, 10.47], "O63": [7.12, 3.87, 2.34], "Sc64": [11.09, 5.59, 11.77], "Sc65": [3.23, 5.15, 9.48], "Sc66": [3.61, 10.77, 2.52], "Sc67": [5.05, 4.96, 6.81], "Sc71": [5.46, 7.99, 0.97], "Sc73": [6.57, 11.0, 2.89], "Sc74": [3.24, -0.34, 5.84], "Sc78": [8.19, 4.63, 9.17], "Sc79": [0.12, 2.74, 2.95], "Sc81": [10.63, 6.19, 8.48], "Sc84": [6.36, 4.9, 3.88], "Sc85": [7.55, 8.34, 9.43], "Sc86": [4.03, 2.79, 4.48], "Sc92": [7.65, 6.56, 6.73], "Sc93": [9.49, 0.28, 3.58], "Sc95": [8.4, 2.63, 1.02], "Sc96": [6.6, -0.92, 6.49], "Sc97": [8.12, 5.57, 1.32], "Sc98": [5.51, 3.29, 1.24], "Sc100": [3.23, 5.51, 1.89], "Sc101": [4.68, 8.43, 8.22], "Sc102": [2.47, 2.64, 11.02], "N106": [1.65, 1.38, 2.35]}}, {"charge": "−1", "unpaired_electrons": 0, "carriers": "on or beside the defect", "lowest_of_the_charges_tried_at_fermi_levels": "above 2.34 eV and below 3.13 eV", "formation_energy_in_hse06_ev": 5.91, "formation_energy_in_r2scan_ev": 4.98, "correction_included_in_hse06_ev": -0.02, "bonds_of_the_added_N": "O at 1.45, Sc at 2.10, Sc at 2.12, Sc at 2.13, Sc at 2.24 Å", "new_bonds_between_anions": ["O14–N106 at 1.45 Å"], "other_minima": [{"uncorrected_energy_over_this_in_hse06_ev": 0.51, "unpaired_electrons": 0}, {"uncorrected_energy_over_this_in_hse06_ev": 1.24, "unpaired_electrons": 2}], "unpaired_electrons_tried_in_either_method": [0, 2], "starts": {"HSE06": 3, "r²SCAN": 32}, "largest_force_ev_per_angstrom": 0.015, "relaxed_positions_of_atoms_that_moved_over_0.15_angstrom": {"O1": [4.16, 3.64, 8.1], "O3": [0.3, 7.13, 4.41], "O6": [0.05, 7.93, 7.69], "O8": [7.78, 6.26, 3.29], "O10": [9.86, 1.47, 1.81], "O11": [8.05, -0.78, 8.07], "O12": [7.72, 1.08, 4.04], "O13": [7.98, 9.43, 2.78], "O14": [2.23, 1.95, 3.37], "O15": [1.82, 10.51, 6.98], "O16": [4.72, 1.05, 3.78], "O17": [9.77, 4.25, 2.0], "O19": [7.13, 4.34, -0.01], "O20": [6.61, 1.15, 6.76], "O21": [6.88, 4.86, 7.6], "O25": [3.89, 6.89, 0.38], "O29": [1.48, 6.87, 1.54], "O31": [10.28, 10.08, 5.32], "O32": [5.37, 7.26, 2.84], "O33": [5.7, 3.52, 5.29], "O38": [3.93, 4.24, 0.29], "O39": [10.57, 11.45, 8.35], "O40": [10.52, 1.83, 4.45], "O42": [4.56, 4.22, 2.89], "O44": [4.09, 1.73, 11.86], "O45": [5.68, 9.07, 9.95], "O46": [1.44, 6.42, 9.6], "O48": [8.61, 6.8, 8.52], "O50": [3.41, 1.77, 6.23], "O51": [9.72, 5.49, 10.37], "O52": [1.65, 4.16, 1.62], "O55": [6.25, 1.41, 9.3], "O58": [9.06, 9.23, 10.45], "O63": [7.13, 3.88, 2.33], "Sc64": [11.09, 5.63, 11.77], "Sc65": [3.19, 5.11, 9.48], "Sc66": [3.54, 10.87, 2.52], "Sc67": [5.03, 4.94, 6.79], "Sc71": [5.45, 8.02, 0.97], "Sc73": [6.55, 11.0, 2.88], "Sc74": [3.21, -0.33, 5.84], "Sc78": [8.17, 4.62, 9.16], "Sc79": [0.2, 2.71, 2.96], "Sc81": [10.62, 6.18, 8.49], "Sc84": [6.35, 4.89, 3.87], "Sc85": [7.55, 8.32, 9.42], "Sc86": [3.95, 2.78, 4.42], "Sc92": [7.64, 6.54, 6.71], "Sc93": [9.49, 0.3, 3.58], "Sc95": [8.41, 2.64, 1.03], "Sc96": [6.6, -0.94, 6.48], "Sc97": [8.12, 5.58, 1.31], "Sc98": [5.51, 3.31, 1.21], "Sc100": [3.25, 5.55, 1.9], "Sc101": [4.68, 8.42, 8.22], "Sc102": [2.42, 2.64, 11.18], "N106": [1.67, 1.48, 2.12]}}, {"charge": "−2", "unpaired_electrons": 1, "carriers": "on or beside the defect", "formation_energy_in_hse06_ev": 9.65, "formation_energy_in_r2scan_ev": 7.57, "correction_included_in_hse06_ev": 0.04, "bonds_of_the_added_N": "Sc at 2.26, Sc at 2.32, Sc at 2.37, Sc at 2.56, Sc at 2.69 Å", "atoms_with_most_spin": [{"atom": "N106", "spin": 0.85}], "other_minima": [{"uncorrected_energy_over_this_in_hse06_ev": 0.17, "unpaired_electrons": 1}, {"uncorrected_energy_over_this_in_hse06_ev": 0.97, "unpaired_electrons": 1, "carriers": "some trapped elsewhere in the film"}], "unpaired_electrons_tried_in_either_method": [1], "starts": {"HSE06": 3, "r²SCAN": 27}, "largest_force_ev_per_angstrom": 0.028, "relaxed_positions_of_atoms_that_moved_over_0.15_angstrom": {"O5": [10.08, 4.45, 8.23], "O7": [0.28, 4.2, 4.51], "O10": [9.77, 1.39, 1.99], "O12": [7.5, 0.66, 4.5], "O14": [1.47, 1.35, 1.98], "O15": [2.06, 10.52, 6.95], "O16": [4.5, 1.0, 3.88], "O17": [9.81, 4.22, 2.08], "O19": [7.14, 4.17, 0.05], "O25": [3.86, 6.84, 0.39], "O29": [1.45, 6.8, 1.51], "O32": [5.39, 7.21, 2.83], "O33": [5.81, 3.51, 5.38], "O35": [6.66, 1.4, 1.45], "O37": [5.1, 9.88, 1.71], "O38": [3.96, 4.18, 0.37], "O39": [10.69, 11.36, 8.11], "O40": [9.93, 1.94, 4.64], "O42": [4.55, 4.16, 2.99], "O43": [3.48, 8.09, 6.33], "O46": [1.41, 6.39, 9.58], "O52": [1.64, 4.11, 1.62], "O62": [8.71, 2.69, 7.18], "O63": [7.14, 3.79, 2.42], "Sc64": [11.04, 5.55, 11.72], "Sc67": [5.16, 5.04, 6.91], "Sc71": [5.42, 7.99, 0.98], "Sc72": [7.6, 2.42, 5.51], "Sc73": [6.37, 10.83, 3.07], "Sc74": [3.27, -0.04, 5.6], "Sc79": [0.24, 2.49, 3.24], "Sc84": [6.45, 4.86, 3.96], "Sc86": [4.0, 2.84, 4.6], "Sc89": [9.99, 4.02, 6.22], "Sc94": [11.47, 11.67, 6.02], "Sc95": [8.36, 2.58, 1.17], "Sc98": [5.48, 3.22, 1.35], "Sc100": [3.22, 5.5, 1.92], "N106": [1.82, 1.49, 4.5]}}, {"charge": "−3", "unpaired_electrons": 0, "lowest_of_the_charges_tried_at_fermi_levels": "above 3.13 eV", "formation_energy_in_hse06_ev": 12.17, "formation_energy_in_r2scan_ev": 9.34, "correction_included_in_hse06_ev": 0.45, "bonds_of_the_added_N": "Sc at 2.01, Sc at 2.02, Sc at 2.06, Sc at 2.15 Å", "unpaired_electrons_tried_in_either_method": [0], "starts": {"HSE06": 1, "r²SCAN": 14}, "largest_force_ev_per_angstrom": 0.019, "relaxed_positions_of_atoms_that_moved_over_0.15_angstrom": {"O7": [0.0, 4.23, 4.56], "O14": [2.27, 3.62, 3.76], "O16": [4.38, 1.03, 3.96], "O17": [9.31, 4.21, 2.18], "O33": [5.76, 3.6, 5.61], "O36": [9.61, 6.15, 6.3], "O40": [10.51, 1.77, 4.44], "O41": [3.39, 4.63, 5.88], "O44": [4.08, 1.74, 11.94], "O52": [0.92, 3.8, 1.26], "O63": [6.77, 2.75, 3.21], "Sc73": [6.48, 11.18, 3.01], "Sc79": [0.5, 2.73, 3.05], "Sc86": [3.97, 3.02, 4.61], "Sc88": [1.72, 5.27, 4.85], "Sc95": [8.4, 2.55, 1.21], "N106": [1.62, 1.27, 2.12]}}]}